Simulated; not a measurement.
{"material": "amorphous Co₃₅Fe₃₀P₂₃Si₁₂", "nominal_atomic_percent": {"Co": 35.0, "Fe": 30.0, "P": 23.0, "Si": 12.0}, "how_its_cells_were_made": "The learned potential PET-OMat-S 1.0 cooled 4 melts of about 100 atoms (starting temperature 1500 to 1600 K) at 16 to 18 K/ps, with its pressure corrected to DFT's, to 45% of their starting temperature, and then to 300 K in a few ps. VASP, in r²SCAN at one k-point, with collinear spin from a ferromagnetic start, then relaxed each glass's atoms and volume at 0 K. So fast a quench leaves more disorder than a real glass has, and the composition may really crystallise or unmix.", "cell": "Number 3 of 4. One cell's values scatter about the glass's.", "atoms_in_the_cell": {"Co": 35, "Fe": 30, "P": 23, "Si": 12}, "structure": {"method": "A learned potential's quench, relaxed in r²SCAN by VASP.", "cubic_cell_side_angstrom": 10.425, "positions_angstrom": {"Co": [[8.04, 3.42, 8.93], [9.71, 7.36, 0.6], [3.99, 8.41, 1.34], [6.39, 0.73, 9.88], [1.67, 3.94, 0.07], [4.96, 4.97, 3.63], [4.52, 9.96, 7.68], [2.2, 9.96, 8.69], [3.75, 4.0, 6.97], [4.58, 8.61, 5.5], [7.85, 6.93, 9.19], [3.18, 6.24, 0.03], [9.26, 8.99, 4.35], [4.34, 0.64, 1.36], [8.58, 10.28, 6.68], [1.56, 7.31, 1.83], [4.49, 0.67, 5.18], [7.1, 3.69, 4.45], [10.23, 2.07, 10.19], [5.62, 7.17, 7.54], [5.54, 7.67, 3.25], [6.95, 1.53, 5.69], [3.56, 2.64, 3.3], [0.48, 0.85, 5.63], [9.26, 2.76, 5.13], [9.65, 2.02, 7.63], [0.57, 8.78, 6.6], [1.27, 5.93, 4.37], [9.58, 6.79, 5.63], [1.58, 4.8, 8.01], [5.83, 4.85, 6.11], [3.38, 6.24, 6.13], [5.73, 2.61, 7.8], [6.41, 9.19, 1.35], [9.56, 4.53, 6.95]], "Fe": [[3.97, 1.38, 9.49], [9.58, 6.73, 2.99], [8.91, 0.1, 9.19], [5.39, 4.76, 0.87], [3.08, 7.53, 3.71], [6.86, 9.15, 8.43], [8.6, 0.45, 1.14], [2.66, 4.82, 2.31], [2.11, 9.81, 2.25], [0.97, 3.32, 3.79], [5.97, 4.97, 8.49], [1.84, 2.23, 8.2], [9.48, 4.73, 0.31], [0.48, 10.04, 0.49], [2.29, 9.62, 4.77], [7.89, 1.93, 3.14], [5.63, 7.14, 10.19], [7.15, 8.1, 5.51], [7.69, 2.85, 0.92], [9.98, 6.44, 8.22], [10.35, 0.67, 3.11], [2.14, 7.37, 8.21], [0.05, 8.57, 9.12], [2.74, 2.48, 5.6], [7.45, 6.64, 1.49], [3.75, 3.9, 9.3], [7.44, 6.02, 4.16], [6.68, 10.07, 3.87], [1.67, 1.87, 1.78], [9.0, 4.25, 2.77]], "P": [[0.8, 8.04, 4.4], [4.3, 6.36, 1.93], [1.12, 6.29, 6.54], [7.35, 5.08, 10.25], [1.88, 1.19, 10.16], [2.87, 8.87, 6.79], [2.07, 1.18, 3.93], [6.17, 9.98, 6.29], [2.95, 4.48, 4.6], [8.75, 0.64, 4.7], [6.82, 4.38, 2.46], [0.54, 5.26, 1.91], [6.44, 1.0, 1.76], [8.13, 8.8, 0.04], [9.85, 2.46, 1.84], [7.53, 1.37, 7.96], [3.89, 5.98, 8.36], [3.82, 1.56, 7.26], [10.34, 3.79, 8.89], [7.66, 8.14, 3.16], [9.77, 4.85, 4.69], [0.31, 0.19, 7.82], [5.35, 6.66, 5.15]], "Si": [[4.34, 9.68, 3.3], [2.26, 8.45, 10.36], [4.66, 9.53, 9.92], [5.11, 2.85, 5.01], [0.98, 6.17, 10.02], [3.73, 2.96, 1.08], [8.78, 8.2, 7.32], [7.6, 3.53, 6.69], [0.78, 3.14, 6.34], [7.71, 6.02, 6.95], [5.83, 2.92, 10.0], [10.2, 8.9, 2.29]]}}, "density": {"method": "The volume that VASP's r²SCAN gave after the learned potential's quench.", "known_error": "Against 31 measured amorphous metals it was 3% high on average, and its root-mean-square error in a change was 9%.", "g_per_cm3": 7.02}}